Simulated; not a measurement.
{"formula": "SrPTe3", "space_group": "P2_1/c", "property": "refractive index and optical absorption", "method": {"name": "r²SCAN+rVV10 by independent particles, moved to HSE06's gap, without excitons, local fields, phonons or spin–orbit coupling", "program": "dft", "known_error": "In our tests on 54 crystals with direct gaps over 1.2 eV, it missed the refractive index measured below the gap by 3% on average, while Abbe numbers were about a quarter too high, and absorption near the edge was often only half the measured."}, "notes": ["Local fields, which are strong in a molecule or a molecular ion, would lower the index most along its bonds, and can halve the birefringence. If p, d or f levels of Te form a band edge, spin–orbit coupling mixes them, which can brighten a weak or forbidden transition, though not one that parity forbids.", "The onsets share the error of HSE06's gap. In our tests on 150 semiconductors to which it gave 1 to 4 eV, HSE06 missed the measured gap by 0.3 eV on average, and was up to about 1 eV too narrow in ionic ones.", "Coordinates of k are in the reciprocal axes of the conventional cell.", "The remaining notes are on the crystal's structure and ground state.", "The gap in r²SCAN+rVV10 is typically 20 to 30% too narrow, by our tests."], "caution": "Some of these results are doubtful; see the notes after them.", "structure": {"cell": {"a": 7.653, "b": 8.181, "c": 12.729, "beta": 124.59}, "sites": [["Sr", "4e", 0.2223, 0.1022, 0.2546], ["P", "4e", 0.1124, 0.6027, 0.0591], ["Te", "4e", 0.1226, 0.1913, 0.9482], ["Te", "4e", 0.2696, 0.715, 0.9503], ["Te", "4e", 0.3774, 0.0102, 0.7705]], "relaxed_in": "r²SCAN+rVV10", "starting_structure": "a calculated one from the Alexandria database"}, "values": {"refractive_index_at_long_wavelengths": 2.96, "electronic_permittivity": 8.78, "refractive_index_at_589_nm": 3.82, "refractive_index_at_589_nm_by_polarisation": {"at 9° from a": 3.65, "along b": 3.82, "nearly perpendicular to the ab plane": 4.0}, "birefringence_at_long_wavelengths": 0.099, "birefringence_at_589_nm": 0.349, "abbe_number": null, "onset_of_direct_absorption_at_1_per_μm_eV": 1.98, "onset_above_band_gap_eV": 0.14, "onset_of_direct_absorption_at_10_per_μm_eV": 2.21, "direct_absorption_at_589_nm_per_μm": 6.7, "efficiency_of_an_ideal_solar_cell_0.5_μm_thick_by_direct_absorption_percent": 21.3}, "ground_state": {"method": "r²SCAN+rVV10", "program": "dft", "energy_above_hull_meV_per_atom": 32, "magnetic_order": "none"}, "notes_on_the_results": {"notes": ["Every transition is moved up by 0.43 eV, which makes the least direct gap 1.96 eV, as in HSE06. The band gap in HSE06 is 1.85 eV, and without phonons nothing is absorbed between the two.", "The transition across r²SCAN+rVV10's least direct gap, at a point near k = (0.3, 0.28, −0.78), is weak: its Kane energy 2|p|²/m is 0.18 eV, as a mean over polarisations. The first transition at that point whose mean Kane energy is 1 eV or more lies 0.83 eV higher.", "The polarisations' onsets lie close together: their spread, from where one reaches 1 per μm to where all do, is 0.04 eV.", "Up to 9 eV, the mean ε₂, smoothed by 0.1 eV, has peaks of 10 at 3.1 eV, 9.9 at 3.9 eV and 9.2 at 5.7 eV.", "Light of 589 nm lies above the direct gap, so the index there is the real part of a complex one, which we haven't tested and which can change fast with the wavelength. The mean index rises by 0.2539 from 656 to 486 nm, for an Abbe number of 11.1, which doesn't count, since the crystal absorbs at or near those wavelengths.", "Sunlight (AM1.5G) offers 18.4 mA/cm² above the band gap of 1.85 eV, of which a film 500 nm thick on a mirror, with no reflection at its front, absorbs 15.0 by direct transitions. With only the radiative loss of a perfect absorber with that gap, a film's efficiency would be 21.3%.", "Spin–orbit coupling, which is left out, narrows the least direct gap by 0.05 eV, and may move the onsets by as much."]}, "run_times": {"this_property": ["HSE06 single point with band energies (20 atoms, 24 k-points, bands at 9 k-points): 60 s on 32 vCPUs (Intel Xeon).", "r²SCAN+rVV10 single point with independent-particle optics (20 atoms, 36 k-points, 259 bands, k·p interpolation between the k-points): 58 s on 16 vCPUs (AMD EPYC).", "r²SCAN+rVV10 single point with independent-particle optics (20 atoms, 36 k-points, 1 k-point for the optics, 60 empty bands): 28 s on 16 vCPUs (AMD EPYC).", "Together these used 55 vCPU-minutes."]}}